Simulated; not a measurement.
{"formula": "CoP3", "space_group": "Im-3", "property": "the elastic constants, and the bulk, shear and Young's moduli", "method": {"name": "small strains, starting from the crystal as relaxed in PBE+U (U = 3.32 eV on Co)", "program": "our DFT code", "run_in": "PBE+U", "as_run": ["Our DFT code strained the relaxed crystal, in PBE+U."], "in_general": "The cell is strained slightly along each independent direction, its atoms are relaxed, and the elastic constants are read from the stresses, in the ground state's own method and magnetic order. The moduli are Hill's means for a dense polycrystal at 0 K. They say how a perfect crystal gives at first, and nothing of when it yields or breaks. Our DFT code, VASP or ABINIT gives the forces and stresses, and our own scripts fit the constants to them. Outside our DFT code they also relax the atoms, and they correct VASP's stress for its cutoff."}, "notes": ["Our DFT code strained the relaxed crystal, in PBE+U."], "values": {"bulk_modulus_in_GPa": 144, "shear_modulus_in_GPa": 114, "Young's_modulus_in_GPa": 271}, "structure": {"cell": {"a": 7.729}, "sites": [["Co", "8c", 0.25, 0.25, 0.25], ["P", "24g", 0, 0.1455, 0.3489]], "relaxed_in": "PBE+U (U = 3.32 eV on Co)", "starting_structure": "a measured one from the Crystallography Open Database"}, "notes_on_the_results": {"notes": ["Elastic constants in GPa (atoms relaxed under strains of about 2%): C₁₁ = 306, C₁₂ = 63.6, C₄₄ = 110.", "A polycrystal, by Hill's mean: bulk modulus 144 GPa, shear modulus 114 GPa, Young's modulus 271 GPa, Poisson's ratio 0.19."]}, "run_times": {"this_calculation": ["Our DFT code, PBE+U relaxation in a fixed cell for the elastic constants, 2 runs (16 atoms, 10×10×10 k-mesh, 5 steps): 99 s to 1.8 min each on 16 vCPUs (AMD EPYC)."]}}